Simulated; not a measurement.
{"formula": "CaO", "space_group": "Fm-3m", "property": "the electronic and static permittivities, Born charges and optical vibrations at Γ", "method": {"name": "the dielectric response, starting from the crystal as relaxed in BLYP", "program": "our DFT code", "run_in": "BLYP", "as_run": ["Our DFT code calculated the response to a field and the vibrations at Γ by perturbation theory in BLYP, for the relaxed crystal."], "by_quantity": ["birefringence: BLYP, of the electrons alone, at long wavelengths; in size", "refractive index: BLYP, of the electrons alone, at long wavelengths"], "in_general": "Perturbation theory gives the electronic permittivity and, except in most magnets, the Born charges. Where it can't take the ground state's functional, another stands in. Harmonic vibrations give the ions' part. Against measurements, r²SCAN's electronic permittivity was typically 5% off (HSE06's 2%), at worst 31% high or 66% low, and the top frequency 3%. Across 120 crystals, r²SCAN's static permittivity was typically 4% off below 20, and 21% above. Our DFT code gives the electrons' response and force constants. A repeat uses VASP. Our own scripts take slopes where runs give only forces or Berry phases, impose symmetry and sum rules, find the modes, and apply Gonze and Lee's formulas."}, "notes": ["Our DFT code calculated the response to a field and the vibrations at Γ by perturbation theory in BLYP, for the relaxed crystal."], "values": {"electronic_permittivity": 3.69, "static_permittivity": 17.2, "refractive_index": 1.92, "birefringence": 0, "lowest_optical_vibration_at_Γ_in_cm⁻¹": 247, "highest_vibration_at_Γ_without_the_longitudinal_shift_in_cm⁻¹": 247, "highest_vibration_at_Γ_with_the_longitudinal_shift_in_cm⁻¹": 532}, "structure": {"cell": {"a": 4.87}, "sites": [["Ca", "4a", 0, 0, 0], ["O", "4b", 0.5, 0.5, 0.5]], "relaxed_in": "BLYP", "starting_structure": "a measured one from the Crystallography Open Database"}, "notes_on_the_results": {"notes": ["Electronic permittivity ε∞, with the ions held: 3.69. Well below the gap and above the vibrations, the mean gives a refractive index of 1.920.", "Born charges in e, as means over directions: Ca +2.35, O −2.35.", "Static permittivity, with the ions free and the cell held: 17.2. The ions' part comes from the vibration at 247 cm⁻¹, whose kinetic energy is 71% O and 29% Ca.", "Optical vibrations at Γ, without the longitudinal shift, in cm⁻¹: 247* (×3). Those marked * are infrared-active. With the field that a long polar wave brings, the highest frequency in any direction is 532 cm⁻¹."]}, "run_times": {"this_calculation": ["Our DFT code, BLYP DFPT Γ-point phonons, permittivity and Born charges with their ground state (2 atoms, 7×7×7 k-mesh, 8×8×8 k-mesh for the field's response in a reduced basis): 15 s on 4 vCPUs (Intel Xeon)."]}}